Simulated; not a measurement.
{"formula": "Rb2InCrBr6", "space_group": "Fm-3m", "property": "magnetic ground state among collinear orders", "method": {"name": "r²SCAN+U+rVV10 (U = 1 eV on Cr)", "program": "dft", "known_error": "On oxides and halides with a U in our tests, it told rightly whether a magnet has a net moment or is an antiferromagnet in 158 of 184, missed measured ordered moments by 0.3 μB on average, and gave an order to 10 of 11 that really have none. Its competing phases and elements may have used any of our builds. Put on one zero, their energies agreed within 0.13 meV per atom in nine of ten, but about one magnetic run in fifty ended in another state."}, "notes": ["The moments are spins alone, and a site's is that within a sphere whose radius is about 0.4 of its atom's shortest bond.", "In our tests on five chlorides and bromides, the gap in r²SCAN with a U was up to 1.5 eV too narrow."], "caution": "Some of these results are doubtful; see the notes after them.", "values": {"magnetic_order": "antiferromagnetic", "kind_of_order_is_decided_in_this_method": true, "net_moment_μB_per_formula_unit": 0.0, "site_moments_μB": {"Cr": [3.3, -3.3]}, "list_of_orders": [{"order": "the ground state's order (spins opposed in half of the Cr–Cr pairs at 7.76 Å)", "energy_meV_per_magnetic_atom": -68}, {"order": "spins opposed in 2/3 of the Cr–Cr pairs at 7.76 Å", "energy_meV_per_magnetic_atom": -47}, {"order": "parallel spins", "energy_meV_per_magnetic_atom": 0}]}, "structure": {"cell": {"a": 10.915}, "sites": [["Rb", "8c", 0.25, 0.25, 0.25], ["In", "4a", 0, 0, 0], ["Cr", "4b", 0.5, 0.5, 0.5], ["Br", "24e", 0.2656, 0, 0]], "relaxed_in": "r²SCAN+U+rVV10 (U = 1 eV on Cr)", "starting_structure": "a calculated one from the Alexandria database"}, "ground_state": {"method": "r²SCAN+U+rVV10", "program": "dft", "energy_above_hull_meV_per_atom": 53}, "notes_on_the_results": {"notes": ["By their coarse meshes of k-points, the list's energies can be several meV off.", "Spins are opposed in half of the Cr–Cr pairs at 7.72 Å and in all at 10.92 Å. The spins form alternating (111) layers, 6.3 Å apart. With its spins parallel, the net moment is 3.00 μB per formula unit, which counts the spin outside the spheres too.", "This is the lowest state found from three collinear starts. The list's distances and energies, per Cr, are from rougher runs with fewer k-points, on the structure relaxed from parallel spins. With the two compared states relaxed and with the full k-points, this state lies 87 meV per Cr below parallel spins.", "In its magnetic order, a distortion strains the crystal by up to 0.3% and shifts atoms by up to 0.01 Å, which is averaged out in the structure that is given.", "The electrons with a U may settle in several states, and this is the lowest that a search found in this cell."]}}